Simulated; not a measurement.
{"formula": "Pd3CrS4", "space_group": "P-43m", "property": "orbital make-up of the electronic states", "method": {"name": "r²SCAN, with Löwdin's projections of the states", "program": "our DFT code", "known_error": "In our tests on 61 crystals, our DFT code and VASP agreed within 0.05 eV on a centre and 1 point on a share nine times in ten, but another choice of orbitals often changes a share by 10 to 60% of itself, and typically moves a centre by 0.1 eV, or by 0.3 for an early metal's d and 0.7 for a metal's p."}, "notes": ["Our DFT code projects the states on free atoms' orbitals, made orthogonal by Löwdin's method, and our own script averages over energy, so counts and shares are approximate.", "A shell's centre is the mean energy of the middle 80% of its filled states, over all its element's atoms, and its marks are the means around their 10% and 90% points. Its count includes its share of the bonds, so a formally empty shell has one too.", "Energies are from the Fermi level, and states are counted down to −12 eV, or −17 for Cr 3d and S 3p. A shell may have gaps between its marks, so its centre is a mean and needn't be a level. Weight in a distant band can pull a mark far out, and the centre too.", "Densities of states are of both spins, and are converged to about 5%, except beside narrow peaks and in dips. Those at the Fermi level are averaged over about 0.1 eV, so beside a steep edge they take in its tail.", "The rest of the states lies in shells that aren't named, such as most elements' outer s, or in no orbital, as between the atoms. Most metals' empty p shells aren't projected on, so their neighbours' counts and shares take in part of that weight."], "values": {"filled_shells": {"Pd 4d": {"electrons_per_atom": 9.0, "centre_eV": -3.26, "lower_mark_eV": -5.7, "upper_mark_eV": -1.2}, "Cr 3d": {"electrons_per_atom": 5.2, "centre_eV": -3.05, "lower_mark_eV": -7.0, "upper_mark_eV": -0.9}, "S 3p": {"electrons_per_atom": 4.4, "centre_eV": -4.56, "lower_mark_eV": -6.2, "upper_mark_eV": -1.0}}, "states_at_the_fermi_level_per_eV_per_atom": 0.65, "mean_states_per_eV_per_atom_in_ranges_from_the_fermi_level": {"−1.5 to 0 eV": 0.59, "−0.3 to 0 eV": 1.01, "0 to 0.3 eV": 0.44, "0 to 1.5 eV": 0.61}, "shares_at_the_fermi_level_percent": {"S 3p": 46, "Pd 4d": 41, "Cr 3d": 8, "the rest": 5}, "states_at_the_fermi_level_per_eV_per_atom_of_its_element": {"Pd 4d": 0.71, "Cr 3d": 0.44, "S 3p": 0.59}}, "structure": {"cell": {"a": 5.598}, "sites": [["Pd", "3c", 0, 0.5, 0.5], ["Cr", "1b", 0.5, 0.5, 0.5], ["S", "4e", 0.2751, 0.2751, 0.2751]], "relaxed_in": "r²SCAN", "starting_structure": "a calculated one from the Alexandria database"}, "ground_state": {"method": "r²SCAN", "program": "our DFT code", "energy_above_hull_meV_per_atom": 226, "magnetic_order": "none"}, "notes_on_the_results": {"notes": ["Within 1.5 eV of the Fermi level the density of states, per eV and atom and averaged over about 0.1 eV, is highest (1.28) at +0.90 eV. It stays above half of that from +0.78 to +1.23 eV. Within 1.5 eV of the Fermi level it is lowest (0.20) at +0.65 eV."]}, "run_times": {"this_property": ["Our DFT code, r²SCAN single point with density of states (8 atoms, 7×7×7 k-mesh, 12×12×12 k-mesh for the density of states): 38 s on 4 vCPUs (AMD EPYC)."]}}